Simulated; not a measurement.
{"material": "perovskite SrTiO₃, as a (001) film clamped to the lattice of SrMoO₃", "wanted": "its permittivity, soft modes and gap, as a capacitor's dielectric", "series": ["perovskite SrTiO₃, as a (001) film clamped to the lattice of an electrode: the electrode changes", "perovskite SrTiO₃, as a (hkl) film clamped to the lattice of SrMoO₃: the film's plane changes", "perovskite ATiO₃, as a (001) film clamped to the lattice of SrMoO₃: A changes"], "method": "Plane-wave PAW DFT in VASP 6.6.1 (a patched build, r10), at 0 K and without spin, in a neutral periodic cell, Sr₄Ti₄O₁₂. It has a cutoff of 600 eV, mostly the GW potentials, a correction for Pulay stress, and 16 k-points, moved a quarter of a step off Γ. The learned potential PET-MAD searched for distortions from 34 shaken starts, in 2 orientations, and PBEsol relaxed its lowest minimum. Each functional relaxed the atoms and the lattice itself, and went on downhill wherever a vibration at Γ was unstable, alone or with a strain, whose stiffness was taken from the learned potential. So only distortions with this cell's period were tried. The film is a bulk cell with no surfaces, which can stretch and shear out of its plane. Its strain is counted from the stress-free cell's lattice in the same functional, made cubic at its own volume, and is positive in tension. The electrode gives only its lattice, which is relaxed in that functional without spin. The misfit is between the two crystals' lattices, each averaged to its ideal phase's symmetry. Force constants are by central differences: along all 57 directions in PBEsol, and along the soft and polar ones (9 in r²SCAN+rVV10 and 9 in the LDA) in the others, with PBEsol's between the rest. Optical permittivities and Born charges are by perturbation theory, which VASP doesn't have for meta-GGAs. So each permittivity that is labelled r²SCAN+rVV10 has that functional's structure and forces, but PBEsol's optical part and Born charges on that structure. For fields of 1 MV/cm, the atoms are relaxed at fixed strain under the field's forces on their zero-field Born charges, with the symmetry that the field leaves. Gaps are on a finer mesh through Γ. A hybrid's is for the r²SCAN+rVV10 structure, as PBEsol's gap there plus the hybrid's change from it on a coarse mesh. The dielectric-dependent hybrid is PBE0 with its share of exact exchange set to 1 over PBEsol's mean optical permittivity there.", "definitions": "Permittivities are relative and at fixed strain, for one domain with classical ions at 0 K, and have no part from moving walls, hopping defects or carriers. a, b and c are the conventional axes of the ideal perovskite structure, as this cell deforms them. Where it shears them, values along a, b and c are along the three perpendicular directions that lie nearest to them. A mean is a third of the trace. A numerical range is for every force constant being 0.1 eV/Å² stiffer or softer, and a permittivity is given as over a value where a direction that carries a dipole is too flat to resolve. The permittivity between two fields is the change in electric displacement over the change in field, each applied to the relaxed cell. An axis's soft mode is the lowest transverse vibration that gives at least a tenth of the ions' permittivity along it, or else the one that gives most. Where several give about a tenth, a slight change in the forces can change which that is. Even with no strain, a film's plane can split equal vibrations, and so their share. A negative frequency is an imaginary one. A polar distortion is one that allows a polarisation which the ions on their ideal sites wouldn't, and may be only a dopant's off-centring. Shifts are from the nearest ideal sites, less the anions' mean shift. Their polarisation has no part from the electrons, and includes that of the atoms that move around a dopant or vacancy, which isn't ferroelectricity. Space groups hold within 0.012 Å, and coordinations are Hoppe's effective ones. A cell's framework is the bonds of the cations on Ti's sites, up to 1.3 times each one's mean length. The cell counts as its phase while it keeps most of the ideal framework's bonds, gains few others, and keeps roughly its shape, so it may be tilted, distorted, or rebuilt around a dopant.", "known_errors": ["Against measurements, where the first method is judged by marks that were set beforehand. In these checks alone, a cell with any polar distortion counts as having a 1/ε of 0, since none of the measured crystals is ferroelectric.", "1/ε of titanates and KTaO₃ at room temperature, in r²SCAN+rVV10, PBEsol and the LDA: 5 values are off by a mean 46%, 61% and 32%, or with signs −43%, −61% and −12% (mark 20%). That misses. Scored again afterwards, with each polar cell's own permittivity: 5 values are off by a mean 36%, 42% and 32%, or with signs −33%, −41% and −12%.", "1/ε of rutile, titanates and BaZrO₃ under 50 K, in r²SCAN+rVV10, PBEsol and the LDA: 6 values are off by a mean 32%, 49% and 31%, or with signs −27%, −49% and −2.7% (mark 20%). That misses.", "1/ε between undoped oxides or their axes, in r²SCAN+rVV10, PBEsol and the LDA: 20 changes are off by 23%, 24% and 26% of their mean size (mark 50%); the sign is right in 20, 20 and 20 of 20 (mark 80%). That passes. Scored again afterwards, with each polar cell's own permittivity: 20 changes are off by 24%, 26% and 26% of their mean size; the sign is right in 20, 19 and 20 of 20.", "Whether a crystal, alloy or strained film is ferroelectric when cold, in r²SCAN+rVV10, PBEsol and the LDA: it's right in 17, 15 and 17 of 19 (mark 80%). That passes.", "Anatase's soft mode under strain, with no measurement on strained rutile, in r²SCAN+rVV10, PBEsol and the LDA: 3 changes are off by 113%, 121% and 62% of their mean size (mark 50%); the sign is right in 3, 3 and 3 of 3 (mark 100%). That misses.", "SrTiO₃'s permittivity between ±1 MV/cm at room temperature, from a fit that is probably extrapolated, and which of two directions in rutile a field lowers more, in r²SCAN+rVV10, PBEsol and the LDA: 1 value is off by 39%, 54% and 17%, or with signs 39%, 54% and 17% (mark 30%); the sign is right in 1, 1 and 1 of 1 (mark 100%). That misses.", "Undoped oxides' soft modes at room temperature, in r²SCAN+rVV10, PBEsol and the LDA: 11 values are off by a mean 17%, 27% and 15%, or with signs −14%, −27% and −9% (mark 15%). That misses.", "Lattice constants from rutile to RuO₂, IrO₂ and SnO₂, in r²SCAN+rVV10, PBEsol and the LDA: 6 changes are off by 10%, 17% and 16% of their mean size (mark 20%); the sign is right in 6, 6 and 6 of 6 (mark 100%). That passes.", "Undoped oxides' lattice constants at room temperature, in r²SCAN+rVV10, PBEsol and the LDA: 12 values are off by a mean 0.2%, 0.3% and 1.2%, or with signs −0.2%, −0.3% and −1.2% (mark 0.5%). That passes.", "Undoped oxides' optical permittivity, which for the first method is PBEsol's on its structure, in r²SCAN+rVV10, PBEsol and the LDA: 7 values are off by a mean 15%, 16% and 15%, or with signs 15%, 16% and 15% (mark 10%). That misses.", "Undoped oxides' gaps, mostly optical ones, in HSE06, the dielectric-dependent hybrid, r²SCAN+rVV10, PBEsol and the LDA: 18 values are off by a mean 8%, 6%, 29%, 42% and 40%, or with signs −2.6%, 3.0%, −29%, −42% and −40% (mark 10%); 11 changes are off by 38%, 20%, 38%, 48% and 43% of their mean size (mark 50%); the sign is right in 10, 11, 10, 9 and 10 of 11 (mark 80%). That passes.", "Undoped SrTiO₃ is slightly ferroelectric here in r²SCAN+rVV10 and PBEsol, but not in the LDA, so a change that undoes this can raise its permittivity. The real crystal isn't polar even when cold, because of its ions' quantum motion, which is left out here.", "A ferroelectric cell's permittivity is that of one frozen domain. So a dopant or strain that makes it more polar can lower it here, and yet raise it at room temperature, by bringing the Curie point nearer. No such permittivity has a check against measurements.", "A finer k-mesh moved a soft mode's force constant by up to 0.1 eV/Å² in rutile, anatase and SrTiO₃, which is about 3% of a permittivity of 100, and 30% of one of 1,000. Equivalent axes can differ by as much. Four cases were repeated whole on finer meshes, which moved their gaps by under 1%.", "In the first 63 repeats in Quantum ESPRESSO, with other potentials, PBEsol's 1/ε differed by a median 3%. Soft crystals differed more: KTaO₃'s permittivity was about 330 here and 2,500 there, and BaO's 109 and 75.", "The learned potential slightly favours polar forms. Of the first 135 cells that were searched again from another seed, two ended lower, by 1 and 4 meV per formula unit. "], "doubts": ["Some of these results are doubtful; see the notes after them."], "static_permittivity_normal_to_the_film": {"r²SCAN+rVV10": 118, "PBEsol": 145, "LDA": 105}, "static_permittivity_along_a_b_c": {"r²SCAN+rVV10": [80.9, 80.9, 118], "PBEsol": [83.6, 83.6, 145], "LDA": [113, 113, 105]}, "mean_static_permittivity": {"r²SCAN+rVV10": 93.4, "PBEsol": 104, "LDA": 110}, "principal_static_permittivities": {"r²SCAN+rVV10": [49.8, 112, 118], "PBEsol": [50.2, 117, 145], "LDA": [62.4, 105, 163]}, "optical_permittivity_along_a_b_c": {"PBEsol on the r²SCAN+rVV10 structure": [5.78, 5.78, 6.15], "PBEsol": [5.78, 5.78, 6.12], "LDA": [5.91, 5.91, 6.21]}, "normal to the film": {"static_permittivity's_numerical_range": {"r²SCAN+rVV10": [112, 127], "PBEsol": [132, 172], "LDA": [99.0, 114]}, "permittivity_between_fields_of_±1_MV_per_cm": {"r²SCAN+rVV10": 108, "PBEsol": 124, "LDA": 98.2}, "polarisation_gained_in_each_field_uC_per_cm2": {"r²SCAN+rVV10": [9.49, 9.49], "PBEsol": [10.91, 10.91], "LDA": [8.61, 8.61]}, "energy_stored_in_each_field_J_per_cm3": {"r²SCAN+rVV10": [4.54, 4.54], "PBEsol": [5.05, 5.05], "LDA": [4.14, 4.14]}}, "soft_mode_along_a_b_c_per_cm": {"r²SCAN+rVV10": [45, 45, 139], "PBEsol": [45, 45, 58], "LDA": [36, 36, 69]}, "its_share_of_the_ions'_permittivity": {"r²SCAN+rVV10": [0.25, 0.25, 0.64], "PBEsol": [0.32, 0.32, 0.2], "LDA": [0.41, 0.41, 0.15]}, "the_cell's_lowest_and_highest_optical_vibration_per_cm": {"PBEsol": [45, 810]}, "gap_eV": {"r²SCAN+rVV10": 2.59, "PBEsol": 2.23, "LDA": 2.18, "HSE06": 3.72, "dielectric-dependent hybrid": 3.72}, "dielectric-dependent_hybrid's_share_of_exact_exchange": 0.169, "space_group": {"r²SCAN+rVV10": "Ima2, with a polar distortion", "PBEsol": "Ima2, with a polar distortion", "LDA": "Ima2, with a polar distortion"}, "a_b_c_A": {"r²SCAN+rVV10": [3.961, 3.961, 3.852], "PBEsol": [3.951, 3.951, 3.844], "LDA": [3.919, 3.919, 3.806]}, "angles_deg": {"r²SCAN+rVV10": [90.0, 90.0, 90.0], "PBEsol": [90.0, 90.0, 90.0], "LDA": [90.0, 90.0, 90.0]}, "volume_per_formula_unit_A3": {"r²SCAN+rVV10": 60.43, "PBEsol": 60.02, "LDA": 58.45}, "mean_polar_shift_of_Ti_along_a_b_c_A": {"r²SCAN+rVV10": [-0.104, 0.104, 0.0], "PBEsol": [-0.107, 0.107, 0.0], "LDA": [-0.092, 0.092, 0.0]}, "polarisation_of_the_ions'_shifts_by_formal_charges_uC_per_cm2": {"r²SCAN+rVV10": 21.8, "PBEsol": 23.0, "LDA": 20.4}, "mean_angle_at_the_anions_that_join_octahedra_deg": {"r²SCAN+rVV10": 170.2, "PBEsol": 168.6, "LDA": 168.4}, "as_a_film": {"normal_along_a_b_c": [0.0, 0.0, 1.0], "electrode's_a_A": {"r²SCAN+rVV10": [3.961], "PBEsol": [3.951], "LDA": [3.919]}, "strain_of_a_that_sets_the_plane_percent": {"r²SCAN+rVV10": [1.63], "PBEsol": [1.5], "LDA": [1.7]}, "mean_stress_in_the_plane_GPa": {"r²SCAN+rVV10": 3.7, "PBEsol": 3.1, "LDA": 4.3}, "energy_over_the_stress-free_cell_meV_per_formula_unit": {"r²SCAN+rVV10": 23.0, "PBEsol": 16.2, "LDA": 28.0}}, "what_explains_them_in_r²SCAN+rVV10": {"by_element": {"Sr": {"mean_bond_A": 2.75, "shortest_bond_A": 2.639, "coordination": 11.3, "largest_shift_A": 0.12, "mean_PBEsol_born_charge_along_a_b_c_e": [2.58, 2.58, 2.51]}, "Ti": {"mean_bond_A": 1.944, "shortest_bond_A": 1.878, "coordination": 5.6, "largest_shift_A": 0.15, "mean_PBEsol_born_charge_along_a_b_c_e": [6.33, 6.33, 7.13]}, "O": {"largest_shift_A": 0.16, "mean_PBEsol_born_charge_along_a_b_c_e": [-2.97, -2.97, -3.22]}}, "framework's_bonds": {"ideal": 24, "lost": 0, "new": 0}, "valence_edge": {"over_the_mean_potential_at_the_oxygen_cores_eV": 122.15, "elements'_shares": {"O": 0.98}}, "conduction_edge": {"over_the_mean_potential_at_the_oxygen_cores_eV": 124.74, "elements'_shares": {"Ti": 0.92, "O": 0.05}}}, "changes": {"from": "perovskite SrTiO₃, as a (001) film at 0% biaxial strain", "1000 over the static permittivity normal to the film": {"r²SCAN+rVV10": 6.9, "PBEsol": 3.3, "LDA": 7.8, "methods_agree_on_the_sign": "yes"}, "1000 over the mean static permittivity": {"r²SCAN+rVV10": 8.6, "PBEsol": 5.6, "LDA": 8.6, "methods_agree_on_the_sign": "yes"}, "the permittivity between fields of ±1 MV/cm normal to the film": {"r²SCAN+rVV10": -139.0, "PBEsol": -134.0, "LDA": -148.8, "methods_agree_on_the_sign": "yes"}, "the gap, in eV": {"r²SCAN+rVV10": 0.19, "PBEsol": 0.11, "LDA": 0.22, "HSE06": 0.21, "dielectric-dependent hybrid": 0.28, "methods_agree_on_the_sign": "yes"}}, "a_further_search": "A search three times as long as the first, from another seed, ended no more than 0.5 meV per formula unit lower in PBEsol.", "r²SCAN+rVV10_structure": {"cell_A": [[3.961, 3.961, 0.0], [3.961, -3.961, 0.0], [0.0, 0.0, -7.703]], "fractional_positions": {"Sr": "0.9988 0.9885 0.5000; 0.0012 0.9885 0.0000; 0.5012 0.4885 0.5000; 0.4988 0.4885 0.0000", "Ti": "0.0000 0.4833 0.7500; 0.0000 0.4833 0.2500; 0.5000 0.9833 0.7500; 0.5000 0.9833 0.2500", "O": "0.9718 0.5121 0.5000; 0.0282 0.5121 0.0000; 0.2476 0.2581 0.7360; 0.5282 0.0121 0.5000; 0.2476 0.2581 0.2640; 0.4718 0.0121 0.0000; 0.2524 0.7581 0.7360; 0.2524 0.7581 0.2640; 0.7524 0.2581 0.7640; 0.7476 0.7581 0.7640; 0.7524 0.2581 0.2360; 0.7476 0.7581 0.2360"}}, "notes_on_the_results": {"doubts": ["In r²SCAN+rVV10, PBEsol and the LDA the cell is polar, so its permittivity may be a frozen ferroelectric's, and far from that at room temperature."]}, "run_times": ["a search with the learned potential PET-MAD, 4 runs (20 atoms): 72 to 157 s each on 16 vCPUs (AMD EPYC, Intel Xeon).", "PBEsol relaxation in VASP, 8 runs (20 atoms): 125 to 1,308 s each on 16 vCPUs (AMD EPYC, Intel Xeon).", "PBEsol forces on displaced atoms in VASP, 4 runs (20 atoms): 735 to 1,289 s each on 16 vCPUs (AMD EPYC).", "r²SCAN+rVV10 relaxation in VASP, 4 runs (20 atoms): 293 to 2,019 s each on 16 vCPUs (AMD EPYC).", "PBEsol permittivity and Born charges by perturbation theory in VASP, 3 runs (20 atoms): 605 to 1,308 s each on 16 vCPUs (AMD EPYC).", "r²SCAN+rVV10 forces on displaced atoms in VASP, 5 runs (20 atoms): 593 to 951 s each on 16 vCPUs (AMD EPYC).", "r²SCAN+rVV10 relaxation under constant forces in VASP (20 atoms): 1,118 s on 16 vCPUs (AMD EPYC).", "r²SCAN+rVV10 levels on a fine mesh in VASP (20 atoms): 261 s on 16 vCPUs (Intel Xeon).", "PBEsol relaxation under constant forces in VASP (20 atoms): 221 s on 16 vCPUs (AMD EPYC).", "PBEsol levels on a fine mesh in VASP, 3 runs (20 atoms): 130 to 198 s each on 16 vCPUs (AMD EPYC).", "LDA relaxation in VASP, 3 runs (20 atoms): 172 to 934 s each on 16 vCPUs (AMD EPYC, Intel Xeon).", "LDA forces on displaced atoms in VASP, 3 runs (20 atoms): 135 to 312 s each on 16 vCPUs (AMD EPYC, Intel Xeon).", "LDA permittivity and Born charges by perturbation theory in VASP (20 atoms): 563 s on 16 vCPUs (AMD EPYC).", "LDA relaxation under constant forces in VASP (20 atoms): 159 s on 16 vCPUs (Intel Xeon).", "LDA levels on a fine mesh in VASP (20 atoms): 228 s on 16 vCPUs (Intel Xeon).", "HSE06 single point in VASP, 2 runs (20 atoms): 371 to 395 s each on 32 vCPUs (AMD EPYC, Intel Xeon).", "dielectric-dependent hybrid single point in VASP (20 atoms): 337 s on 32 vCPUs (Intel Xeon)."]}